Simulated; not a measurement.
{"step": "TiBr4* + H* → TiBr3* + HBr*", "face": "C54-TiSi₂(111)", "about": "Part of a network of reactions for the thermal atomic layer deposition of TiSi2 on itself. The slab was cut from the crystal at rev-vdW-DF2's lattice (a = 4.805, b = 8.267, c = 8.541 Å), and is 6.9 Å thick, with its lowest 42% of atoms held and Si outermost. In rev-vdW-DF2 it had the lowest surface energy of 26 endings of 9 low-index faces that aren't polar, each in its smallest cell, at chemical potentials midway between those of the film's equilibria with its two neighbouring solids. In rev-vdW-DF2's tests of this slab with Cl, CO and an adatom, a finer k-mesh than the energies' moved an energy of adsorption by up to 0.01 eV (1.1%), a wider cell (where the site was the same) by 0.006 eV (0.5%), and more held layers by 0.04 eV (3.5%), where the percentages are of those energies' mean size. The film is taken to be this form of the crystal, though it may grow in another, or be amorphous.", "method": "Plane-wave PAW DFT in our DFT code. rev-vdW-DF2 made the structures and vibrations, from starts that learned potentials proposed, and r²SCAN+rVV10, optB88-vdW and RPBE are single points on those structures. optB88-vdW is close kin to rev-vdW-DF2, so their agreement shows little, and RPBE has no dispersion, so it binds large fragments too weakly. A star marks what is adsorbed. Each fragment is alone in its cell on a clean face, where a film that grows is crowded and rough. Energies are electronic, with no zero-point energy unless they say so. The slab is Ti24Si48, with its lowest 30 atoms held, in a cell of 1.36 nm² by 25 Å, with a dipole correction. Its k-mesh is 2×2 shifted for structures and 3×3 for energies, which are extrapolated from a Gaussian smearing of 0.2 eV. Each energy had a search for lower electronic states. rev-vdW-DF2's also tested for a magnet, and the other methods have spin only where it found one. Wavenumbers are with the slab held still, so by the reduced mass the stretch of a bond to one of its atoms is too low, by up to about half where that atom is much the lighter. Reactants and products are each at their lowest found, and apart, from runs that aren't among those timed here. For a metal complex that any cycle doses, a whole silane, H2, O2, O3 and N2O, that is only among the forms in which it lands from the gas. Atoms count as bonded within 1.22 times the sum of their covalent radii plus 0.1 Å, and hollows of different stacking aren't told apart.", "search": "The learned potential PET-MAD began 18 scans and 40 guesses with the bonds half made, and refined the lowest, which it also tried at 24 other places. Another learned potential climbed from 32 copies of the lowest tops. DFT tried 3 of the lowest paths, and a lower one may exist. Moves between sites and conformers are taken to be faster than the step. One calculator jumped between all these structures, which is the likely cause of any warning on its trajectory's energy.", "known_errors": ["Against 15 barriers of small molecules on Ru, Rh, Ir and NiAl, derived from measurements (three are those of functionals that match molecular beams, one of them RPBE), the mean absolute error was 0.41 eV (46% of the mean size) in rev-vdW-DF2, 0.50 (55%) in r²SCAN+rVV10, 0.35 (39%) in optB88-vdW and 0.16 (18%) in RPBE. On average rev-vdW-DF2 put the 7 from the gas 0.56 eV (77%) too low, the 5 splittings on the surface 0.29 eV (31%) too low and the 3 recombinations 0.28 eV (22%) too high. In rev-vdW-DF2, 29 differences between them of over 0.2 eV (0.87 on average) were 58% off, and 86% had the right sign. So rev-vdW-DF2 missed our pass mark (0.2 eV and 25%, with differences under 50% off and 85% right in sign). RPBE met it. Trends between faces are barely tested. No measured case had a halogen, a precursor or a large ligand, or was on Mo or a silicide.", "In all 26 whole reactions that were checked against tabulated enthalpies (of metal halides, carbonyls and RuO₄), all four methods put the way from the gaseous precursor to the film too far uphill, by a mean 1.6 to 1.9 eV a molecule (47% to 57% of the mean size). Their spread doesn't show this error, and how it's shared among the steps is unknown.", "A random 162 steps were searched again on PET-MAD alone, about three times as hard and from another seed. In rev-vdW-DF2 its top was over 0.1 eV lower (about 14% of a typical barrier) in 24, and that much higher in 11. Only 10 of the lower ones were converged saddles that lead to the products, and those were at most 0.5 eV lower.", "As a test of the program alone, VASP made r²SCAN+rVV10 single points on the same structures for 1099 steps of smaller fragments without spin. Its barriers differed from our DFT code's by a mean 0.004 eV (0.6% of their mean size), and by at most 0.03."], "outcome": "The top is a saddle that was converged on DFT's forces, with a negative curvature along its mode. DFT relaxations from its two sides gave the structures before and after it. Those could stop at 0.05 eV/Å, so either may be a shelf and no true minimum.", "top_above_the_reactants_eV": {"rev-vdW-DF2": 1.26, "r²SCAN+rVV10": 1.32, "optB88-vdW": 1.23, "RPBE": 1.03, "range": "0.29 eV, 24% of their mean size (0.09 eV without RPBE)"}, "reaction_energy_eV": {"rev-vdW-DF2": 0.95, "r²SCAN+rVV10": 1.09, "optB88-vdW": 1.03, "RPBE": 0.74, "range": "0.35 eV, 37% of their mean size (0.14 eV without RPBE)", "signs": "agree"}, "rates": {"about": "By transition-state theory, at kT/h over the highest in free energy of the top and the two sides, with no tunnelling, diffusion or count of equivalent paths. Where two fragments meet, a constant is per site, and is to be multiplied by both coverages. The adsorbate's atoms vibrate harmonically on a rigid slab, with imaginary modes and those under 50 cm⁻¹ raised to that, which understates the entropy of what is loosely bound.", "°C": [200, 300, 400], "forward": {"rev-vdW-DF2_zero_point_change_to_the_top_eV": -0.09, "rev-vdW-DF2_prefactor_over_the_top_at_300_°C_per_s": "2.0e+13", "log10_rate_constant_per_s": {"rev-vdW-DF2": [0.8, 3.0, 4.6], "r²SCAN+rVV10": [0.1, 2.5, 4.1], "optB88-vdW": [1.1, 3.3, 4.8], "RPBE": [3.2, 5.0, 6.3], "range": [3.1, 2.5, 2.2], "range_without_RPBE": [1.0, 0.8, 0.7]}}, "backward": {"rev-vdW-DF2_zero_point_change_to_the_top_eV": -0.06, "rev-vdW-DF2_prefactor_over_the_top_at_300_°C_per_s": "6.2e+11", "log10_rate_constant_per_s": {"rev-vdW-DF2": [9.2, 9.6, 9.9], "r²SCAN+rVV10": [9.9, 10.2, 10.4], "optB88-vdW": [10.2, 10.5, 10.7], "RPBE": [9.3, 9.7, 10.0], "range": [1.0, 0.9, 0.8], "range_without_RPBE": [1.0, 0.9, 0.8]}}}, "in_rev-vdW-DF2": {"apart": {"TiBr4*": "Ti to 2 Si and 1 Ti; Br to 1 Ti (×2)", "H*": "H to 1 Si and 1 Ti", "TiBr3*": "Ti to 4 Si and 2 Ti; Br to 1 Ti (×2)", "HBr*": "no bond to the slab"}, "along_the_path": {"before": {"eV_against_the_top_on_the_structures_mesh": -1.07, "parting_Ti1–Br4_Å": 2.6, "forming_Br4–H6_Å": 2.82, "bonded": "Ti to 2 Si and 1 Ti; Br to 1 Si; Br to 1 Si and 1 Ti; Br to 1 Ti; H to 1 Si and 1 Ti"}, "top": {"eV_against_the_top_on_the_structures_mesh": 0.0, "parting_Ti1–Br4_Å": 4.5, "forming_Br4–H6_Å": 1.68, "bonded": "Ti to 2 Si and 1 Ti; Br to 1 Ti; H to 1 Si"}, "after": {"eV_against_the_top_on_the_structures_mesh": -0.14, "parting_Ti1–Br4_Å": 5.7, "forming_Br4–H6_Å": 1.47, "bonded": "Ti to 2 Si and 1 Ti; Br to 1 Ti"}}, "at_the_top": {"bonds_to_the_slab_Å": {"Ti1–Si(s)": [2.53, 2.71], "Ti1–Ti(s)": [3.31], "Br5–Ti(s)": [2.93], "H6–Si(s)": [1.87]}, "own_bonds_Å": {"Ti1–Br2": 2.36, "Ti1–Br3": 2.4, "Ti1–Br5": 2.44, "Br4–H6": 1.68}, "bader_charge_e": -0.38, "bader_charges_e": {"Ti1": 1.52, "Br2": -0.49, "Br3": -0.52, "Br4": -0.35, "Br5": -0.53, "H6": -0.01}, "work_function_eV": {"clean": 4.68, "with_it": 5.21}, "d_band_centre_of_the_bonded_atoms_when_clean_eV": 1.13, "largest_move_of_a_slab_atom_Å": 0.25, "wavenumbers_cm-1": "208i 17 30 31 48 50 58 69 72 80 87 154 257 282 305 349 571 730", "structure_Å": "Ti1 0.00 0.00 1.81; Br2 0.67 1.84 3.12; Br3 -2.18 -0.74 2.50; Br4 -3.43 2.86 2.32; Br5 1.33 -2.04 1.95; H6 -3.59 1.73 1.08; Ti(s) 0.71 -1.74 -0.91; Si(s) -0.49 0.55 -0.61; Si(s) 1.92 0.57 -0.01; Si(s) -3.96 0.22 0.04"}}, "run_times": ["a search for a fragment's poses with the learned potential PET-MAD (77 atoms): 675 s on 16 vCPUs (AMD EPYC).", "a search for a step's saddles with the learned potential PET-MAD (78 atoms): 1,673 s on 16 vCPUs (AMD EPYC).", "rev-vdW-DF2 search for a saddle and its ends in our DFT code, with the learned potential PET-MAD choosing the steps, 2 runs (78 atoms): 400 to 615 s each on 16 vCPUs (AMD EPYC).", "rev-vdW-DF2 relaxation of a slab in our DFT code (72 atoms): 25 s on 16 vCPUs (AMD EPYC).", "rev-vdW-DF2 single point on a slab in our DFT code, with a search for lower electronic states, 3 runs (72 to 78 atoms): 14 to 274 s each on 16 vCPUs (AMD EPYC).", "r²SCAN+rVV10 single point on a slab in our DFT code, with a search for lower electronic states, 2 runs (72 to 78 atoms): 85 to 166 s each on 16 vCPUs (AMD EPYC, Intel Xeon).", "optB88-vdW single point on a slab in our DFT code, with a search for lower electronic states, 2 runs (72 to 78 atoms): 27 to 53 s each on 16 vCPUs (AMD EPYC).", "RPBE single point on a slab in our DFT code, with a search for lower electronic states, 2 runs (72 to 78 atoms): 19 to 42 s each on 16 vCPUs (AMD EPYC).", "searches for saddles and their ends with a learned potential, and not DFT (78 atoms): 42 s on one shared H100.", "rev-vdW-DF2 force constants of an adsorbate by finite differences in our DFT code (78 atoms): 483 s on 16 vCPUs (AMD EPYC)."]}